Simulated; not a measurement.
{"formula": "Yb6RuO12", "space_group": "R-3", "property": "electric field gradients and quadrupole couplings", "method": {"name": "r²SCAN", "program": "dft", "known_error": "In our tests on 74 crystals, none a known magnet or with a U, 83 quadrupole couplings lay typically 10% from the measured ones, but small ones can be far off, and in four salts with nearly degenerate d orbitals Fe's Mössbauer splittings were mostly 1.6 to 3 times too large."}, "notes": ["The gradients are for atoms at rest. Vzz is the tensor's principal value of largest size. A coupling is the size of eQVzz/h, for the isotope's tabulated quadrupole moment Q (Stone, IAEA, INDC(NDS)-0833, 2021). A site's number counts its element's sites in the structure's order.", "Spin–orbit coupling is left out, which can move the gradients at and beside Yb. In our tests it moved some heavy elements' by next to nothing, and Bi's in Bi₂Se₃ by over half.", "The gradients are those of the magnetic state, whose order, uneven filling of the orbitals or slight distortion can give a site a gradient or an asymmetry that the structure's symmetry forbids. Where it makes a site's atoms differ, the largest is given. An NQR line leaves out the hyperfine field of that order, which would split it.", "The remaining notes are on the crystal's structure and ground state.", "r²SCAN binds trivalent Yb too weakly, by about 0.6 eV for each Yb atom beyond its usual error, and divalent YbCl₂ by 0.4, in our tests against measurement. It also puts Yb's filled 4f levels too high, which narrows the gap of a compound of divalent Yb or closes it.", "The magnetic orders were compared without spin–orbit coupling, which is strong on Ru, and can change which is lowest.", "r²SCAN can give a metal moments that are too large, or that the real one lacks, and can choose the wrong order."], "caution": "Some of these results are doubtful; see the notes after them.", "structure": {"cell": {"a": 9.562, "c": 9.107}, "sites": [["Yb", "18f", 0.0466, 0.2579, 0.6495], ["Ru", "3a", 0, 0, 0], ["O", "18f", 0.0337, 0.2229, 0.4003], ["O", "18f", 0.042, 0.1942, 0.8897]], "relaxed_in": "r²SCAN", "starting_structure": "a guess, made by putting other elements into another crystal's structure, and relaxing or resizing it with learned potentials"}, "values": {"sites": {"Yb": {"Vzz_1e21_V_per_m2": null}, "Ru": {"Vzz_1e21_V_per_m2": 4.71, "asymmetry": 0.0, "isotope": "101Ru", "quadrupole_coupling_size_MHz": 52.3, "highest_NQR_line_MHz": 15.7}, "O1": {"Vzz_1e21_V_per_m2": 0.82, "asymmetry": 0.98, "isotope": "17O", "quadrupole_coupling_size_MHz": 0.505, "highest_NQR_line_MHz": 0.134}, "O2": {"Vzz_1e21_V_per_m2": 5.54, "asymmetry": 0.13, "Vzz_axis": "towards a neighbouring Ru", "isotope": "17O", "quadrupole_coupling_size_MHz": 3.43, "highest_NQR_line_MHz": 1.02}}}, "ground_state": {"method": "r²SCAN", "program": "dft", "energy_above_hull_meV_per_atom": 0, "magnetic_order": "ferromagnetic", "kind_of_order_is_decided_in_this_method": false}, "notes_on_the_results": {"notes": ["In 10²¹ V/m², Vzz comes out as −11.8 (asymmetry 0.56) at Yb. That isn't given as a value, since the f shell may be partly filled, and this calculation can't be relied on for which of its orbitals are filled.", "By Löwdin's projections, O1's p orbital along the axis of Vzz holds 1.65 electrons, and the two across it 1.64 each on average; O2's p orbital along the axis of Vzz holds 1.55 electrons, and the two across it 1.69 each on average. These counts move charge from anions to cations, so they compare only between sites with like neighbours, and to about 0.03 electron. In our tests an imbalance of under 0.2 electron followed the gradient poorly.", "At Ru, a coarser mesh of k-points may change the gradient by up to a quarter, or by 0.04 × 10²¹ V/m² where it is small.", "Where the asymmetry is near 1, Vzz's sign and axis say little.", "The remaining notes are on the crystal's structure and ground state.", "The magnetic order is undecided, since the lowest states are too close to rank with confidence.", "The ground state's Fermi level lies about 0.2 eV below a gap of about 0.4 eV, with 1 hole between them for every 19 atoms.", "With an open 4f shell on Yb, the crystal may really have a gap: in our tests r²SCAN left none in NaYbS₂, to which HSE06 gave 2.2 eV."]}, "run_times": {"this_property": ["r²SCAN single point with electric field gradients, 2 runs (19 atoms, spin-polarised): 3.0 min (432 k-points) and 3.9 min (10×10×10 k-mesh) on 16 vCPUs (Intel Xeon).", "r²SCAN single point (19 atoms, 432 k-points, spin-polarised): 2.8 min on 16 vCPUs (Intel Xeon).", "Together these used 2.6 vCPU-hours."]}}